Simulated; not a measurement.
{"formula": "Sr3Au4Bi4", "space_group": "Immm", "property": "electric field gradients and quadrupole couplings", "method": {"name": "r²SCAN+rVV10", "program": "dft", "known_error": "These runs use's own PAW data, which differ from the ground state's."}, "notes": ["Spin–orbit coupling is left out, which can move the gradients at and beside Au and Bi. In our tests it moved some heavy elements' by next to nothing, and Bi's in Bi₂Se₃ by over half."], "values": {"sites": {"Sr1": {"Vzz_1e21_V_per_m2": -2.09, "asymmetry": 0.3, "isotope": "87Sr", "quadrupole_coupling_size_MHz": 15.4, "highest_NQR_line_MHz": 2.55}, "Sr2": {"Vzz_1e21_V_per_m2": 2.05, "asymmetry": 0.13, "isotope": "87Sr", "quadrupole_coupling_size_MHz": 15.1, "highest_NQR_line_MHz": 2.52}, "Au1": {"Vzz_1e21_V_per_m2": 38.4, "asymmetry": 0.66, "isotope": "197Au", "quadrupole_coupling_size_MHz": 508, "highest_NQR_line_MHz": 272}, "Au2": {"Vzz_1e21_V_per_m2": -13.2, "asymmetry": 0.38, "isotope": "197Au", "quadrupole_coupling_size_MHz": 175, "highest_NQR_line_MHz": 89.5}, "Bi1": {"Vzz_1e21_V_per_m2": -35.8, "asymmetry": 0.19, "Vzz_axis": "along c", "isotope": "209Bi", "quadrupole_coupling_size_MHz": 365, "highest_NQR_line_MHz": 60.7}, "Bi2": {"Vzz_1e21_V_per_m2": -46.3, "asymmetry": 0.57, "Vzz_axis": "along a", "isotope": "209Bi", "quadrupole_coupling_size_MHz": 473, "highest_NQR_line_MHz": 76.7}}}, "structure": {"cell": {"a": 4.541, "b": 4.74, "c": 29.674}, "sites": [["Sr", "2a", 0, 0, 0], ["Sr", "4j", 0.5, 0, 0.358], ["Au", "4i", 0, 0, 0.4554], ["Au", "4j", 0.5, 0, 0.1866], ["Bi", "4i", 0, 0, 0.2507], ["Bi", "4j", 0.5, 0, 0.0946]], "relaxed_in": "r²SCAN+rVV10", "starting_structure": "a calculated one from the Alexandria database"}, "ground_state": {"method": "r²SCAN+rVV10", "program": "dft", "energy_above_hull_meV_per_atom": 70, "magnetic_order": "none"}, "notes_on_the_results": {"notes": ["The gradients are for atoms at rest. Vzz is the tensor's principal value of largest size. A coupling is the size of eQVzz/h, for the isotope's tabulated quadrupole moment Q (Stone, IAEA, INDC(NDS)-0833, 2021, and for Bi arXiv:2503.19488). A site's number counts its element's sites in the structure's order.", "By Löwdin's projections in the DFT code, Bi1's p orbital along the axis of Vzz holds 1.31 electrons, and the two across it 1.03 each on average; Bi2's p orbital along the axis of Vzz holds 1.41 electrons, and the two across it 1.21 each on average. These counts move charge from anions to cations, so they compare only between sites with like neighbours, and to about 0.03 electron. In our tests such counts followed large changes of a gradient, but not always those of about 10%.", "The gradient at Au1 and Au2 is less sure than the known error says. Those of linear gold(I) were 11 to 38% too small, and those of square-planar gold(III) up to 1.9 mm/s off, most of all where the measured one is near zero.", "At Sr1, Sr2, Au1 and Au2, a coarser mesh of k-points may change the gradient by up to a quarter, or by 0.04 × 10²¹ V/m² where it is small."]}, "run_times": {"this_property": ["r²SCAN+rVV10 single point with electric field gradients (11 atoms, 675 k-points): 70 s on 4 vCPUs (Intel Xeon).", "r²SCAN+rVV10 single point with electric field gradients on a coarser k-mesh as a check (11 atoms, 288 k-points): 62 s on 4 vCPUs (Intel Xeon).", "r²SCAN+rVV10 single point (11 atoms, 288 k-points): 21 s on 16 vCPUs (AMD EPYC).", "Together these used 14 vCPU-minutes."]}}